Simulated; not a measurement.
{"material": "amorphous Al₄₅W₃₂Hf₂₃ oxide", "family": "optical oxide films and glasses", "design": {"base": "Al", "second": "Hf", "second_percent": 23, "third": "W", "third_percent": 32, "fourth": null, "fourth_percent": 0}, "nominal_atomic_percent": {"Al": 14.54, "Hf": 7.43, "O": 67.69, "W": 10.34}, "method": "The learned potential PET-MAD-S 1.6 cooled 6 melts of about 96 atoms (starting temperature 4000 to 4500 K) at 87 to 99 K/ps, with its pressure corrected to DFT's, to 45% of their starting temperature, and then to 300 K in a few ps. r²SCAN+rVV10 then relaxed each glass's atoms and volume at 0 K. Springs kept the hot anions from pairing. So fast a quench leaves more disorder than a real glass has, and the composition may really crystallise or unmix. VASP then calculated the cells in r²SCAN+rVV10 at one k-point, without spin. A cell counts as relaxed if no force is over 0.15 eV/Å. A learned potential proposes how the ions follow a strain or a field, and directions in which it slides are pinned. That can leave one cell's modulus a fifth too high. The moduli are Voigt's averages, an upper bound. Neighbours are counted within 1.32 times the cation's usual distance to its three nearest anions, and their means are over the cations. The mean bond length averages each kind of bond's median. The formation energy is from the elements' crystals and molecules, whose runs had their own cutoff and k-meshes, with no correction. The electrons' responses are plain r²SCAN's. The spectrum is of independent electrons on a finer mesh, with the empty bands raised by HSE06's shift. Tauc's line is fitted where α is 30,000 to 200,000 per cm, and no gap is given where it ends well below the cells' lowest transitions. The index is at 633 nm, from ε∞ in a finite field, with that spectrum's dispersion.", "check_against_measurements": {"summary": "Against measurements on dense films and bulk glasses of oxides and oxynitrides, this method's mean error, and its root-mean-square error in a change, were: density 1% low and 5% (45 cases); Young's modulus 18% low and 21% (29 cases); index 1% high and 3% (34 cases); dielectric constant κ 3% low and 37% (76 cases); Tauc gap 13% low and 23% (31 cases, and 1 with no value). Over amorphous materials of all sorts, they were 1% high and 2% for 50 bond lengths, and 1% high and 13% for 53 coordination numbers. No formation energy or thermal conductivity was compared.", "properties": {"density": {"bar": "met", "least_change_taken_as_resolved": "12%"}, "Young's modulus": {"bar": "missed, with an error in a change of 21% (23% among films), against a bar of 11% and 64% for predicting no change", "least_change_taken_as_resolved": "26%"}, "refractive index": {"bar": "missed, with an error in a change of 4.1% among films, against a bar of 3.5% and 19% for predicting no change", "least_change_taken_as_resolved": "7%"}, "dielectric constant κ": {"bar": "missed, with an error in a change of 37% (45% among films), against a bar of 15% and 90% for predicting no change", "least_change_taken_as_resolved": "57%"}, "Tauc gap": {"bar": "missed, with an error in a change of 23%, against a bar of 9% and 39% for predicting no change", "least_change_taken_as_resolved": "26%"}, "mean bond length": {"bar": "missed, with an error in a change of 2.7% among films, against a bar of 2% and 22% for predicting no change", "least_change_taken_as_resolved": "4%"}, "mean coordination number": {"bar": "missed, with an error in a change of 13% (15% among films), against a bar of 10% and 69% for predicting no change", "least_change_taken_as_resolved": "17%"}}}, "density_g_per_cm3": {"mean": 5.77, "standard_error": 0.053, "cells": 6}, "youngs_modulus_gpa": {"mean": 82.511, "standard_error": 3.276, "cells": 6}, "refractive_index": {"mean": 1.864, "standard_error": 0.018, "cells": 4}, "static_dielectric_constant": {"mean": 10.167, "standard_error": 0.691, "cells": 4}, "tauc_gap_ev": {"mean": 4.261, "standard_error": 0.069, "cells": 4}, "mean_coordination": {"mean": 5.037, "standard_error": 0.055, "cells": 6}, "mean_bond_length_angstrom": {"mean": 1.893, "standard_error": 0.004, "cells": 6}, "formation_energy_ev_per_atom": {"mean": -2.901, "standard_error": 0.005, "cells": 6}, "reuss_lower_bound_on_youngs_modulus_gpa": 74.251, "neighbours": {"Al": {"O": {"number": 4.429, "median_distance_angstrom": 1.799}}, "Hf": {"O": {"number": 6.233, "median_distance_angstrom": 2.099}}, "O": {"Al": {"number": 0.949, "median_distance_angstrom": 1.799}, "Hf": {"number": 0.684, "median_distance_angstrom": 2.099}, "W": {"number": 0.77, "median_distance_angstrom": 1.827}}, "W": {"O": {"number": 5.033, "median_distance_angstrom": 1.827}}}, "spectrum": {"note": "Near and below the gap it includes the defect states that so fast a quench leaves.", "photon_energy_ev": [3.3, 3.8, 4.3, 4.8, 5.3, 5.8, 6.3, 6.8, 7.3], "epsilon_2": [0.0, 0.001, 0.079, 0.403, 1.122, 2.246, 3.08, 2.857, 2.739]}, "notes_on_the_results": {"remarks": ["HSE06's highest filled and lowest empty levels at Γ, which may be a defect's, lie 3.89, 4.04, 3.93, 3.92 eV apart in the cells. It puts the six levels on each side of the gap 1.10 eV further apart, on average, than r²SCAN does.", "Tauc's line is fitted to the cells' mean r²SCAN spectrum of independent electrons, raised by that much, where α is 30,000 to 200,000 cm⁻¹. α first reaches 10,000 cm⁻¹ at 4.40 eV and 100,000 cm⁻¹ at 5.25 eV.", "The cells' own indices are 1.828, 1.844, 1.874, 1.907, and those cells' mean density is 5.762 g/cm³."]}, "run_times": ["melt and quench on the learned potential PET-MAD-S 1.6 (with VASP's single points, to correct its pressure), 6 runs (96 to 99 atoms): 4,297 to 5,980 s each on 4 vCPUs (Intel Xeon).", "r²SCAN+rVV10 relaxation in VASP, 6 runs (96 to 99 atoms): 371 to 2,269 s each on 16 vCPUs (AMD EPYC, Intel Xeon).", "r²SCAN response to a field in VASP, 4 runs (96 to 99 atoms): 1,316 to 1,546 s each on 16 vCPUs (AMD EPYC, Intel Xeon).", "r²SCAN+rVV10 force constants in VASP, 4 runs (96 to 99 atoms): 432 to 569 s each on 16 vCPUs (AMD EPYC, Intel Xeon).", "r²SCAN+rVV10 elastic constants in VASP, 6 runs (96 to 99 atoms): 674 to 1,273 s each on 16 vCPUs (AMD EPYC, Intel Xeon).", "HSE06 levels in VASP, 4 runs (96 to 99 atoms): 84 to 241 s each on 16 vCPUs (AMD EPYC, Intel Xeon).", "r²SCAN optical spectrum in VASP, 4 runs (96 to 99 atoms): 439 to 709 s each on 16 vCPUs (AMD EPYC, Intel Xeon)."]}